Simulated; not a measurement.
{"formula": "Tl2SnS3", "space_group": "C2/m", "property": "formation and cohesive energy", "units": {"formation energy": "eV per atom", "cohesive energy": "eV per atom"}, "notes": ["The measured volume is a single paper's, mostly at room temperature, and other papers' can differ from it by 1 or 2%.", "These energies are for 0 K, without zero-point motion, and without spin–orbit coupling unless their method names it.", "The starting structure is a measured one from the Crystallography Open Database, with 12 atoms in the primitive cell.", "A method without structure_from relaxed the crystal itself. Its time sums all of its runs on this crystal, with any search of magnetic orders. A method with structure_from starts from that ground state, whose runs its time leaves out, and so does one with relaxed_again_from, which then relaxes the crystal by its own method. Runs on elements and free atoms, which many crystals share, are mostly left out too. Machines differ, so like runs' times can differ severalfold. K-points are counted before symmetry."], "calculated": {"the local density approximation": [{"method": "LDA", "program": "our DFT code", "notes": ["Its PAW files were made for PBE, and in tests two programs' LDA formation energies typically differed by 0.01 eV per atom, and by 0.02 in oxides."], "values": {"formation energy": -0.363}, "volume_above_measured_percent": -7.0, "vCPU_hours": 0.19, "longest_run": "Our DFT code, LDA single point with band energies (12 atoms, 80 k-points, bands at 130 k-points): 21 s on 16 vCPUs (Intel Xeon)"}], "GGAs": [{"method": "BLYP", "program": "our DFT code", "values": {"formation energy": -0.434}, "volume_above_measured_percent": 28.0, "vCPU_hours": 0.16, "longest_run": "Our DFT code, BLYP relaxation (12 atoms, 60 k-points, 13 steps): 13 s on 16 vCPUs (AMD EPYC)"}, {"method": "PBE", "program": "VASP 6.6.1", "values": {"formation energy": -0.397}, "volume_above_measured_percent": 9.1}, {"method": "PBE", "program": "our DFT code", "values": {"formation energy": -0.4}, "volume_above_measured_percent": 9.1, "vCPU_hours": 0.19, "longest_run": "Our DFT code, PBE single point with band energies (12 atoms, 80 k-points, bands at 132 k-points): 22 s on 16 vCPUs (AMD EPYC)"}, {"method": "PBEsol", "program": "our DFT code", "values": {"formation energy": -0.374}, "volume_above_measured_percent": -1.8, "vCPU_hours": 0.26, "longest_run": "Our DFT code, PBEsol relaxation (12 atoms, 60 k-points, 13 steps): 27 s on 16 vCPUs (Intel Xeon)"}, {"method": "PBEsol", "program": "VASP 6.6.1", "values": {"formation energy": -0.371}, "volume_above_measured_percent": -1.8}, {"method": "revPBE", "program": "our DFT code", "values": {"formation energy": -0.396}, "volume_above_measured_percent": 52.4, "vCPU_hours": 0.37, "longest_run": "Our DFT code, revPBE relaxation (12 atoms, 60 k-points, 22 steps): 39 s on 16 vCPUs (AMD EPYC)"}, {"method": "RPBE", "program": "our DFT code", "values": {"formation energy": -0.41}, "volume_above_measured_percent": 44.3, "vCPU_hours": 0.35, "longest_run": "Our DFT code, RPBE relaxation (12 atoms, 60 k-points, 18 steps): 41 s on 16 vCPUs (Intel Xeon)"}], "GGAs with dispersion forces": [{"method": "BEEF-vdW", "program": "VASP 6.6.1", "values": {"formation energy": -0.453}, "volume_above_measured_percent": 12.2}, {"method": "optB86b-vdW", "program": "VASP 6.6.1", "values": {"formation energy": -0.432}, "volume_above_measured_percent": 0.7}, {"method": "optB88-vdW", "program": "VASP 6.6.1", "values": {"formation energy": -0.46}, "volume_above_measured_percent": 3.2}, {"method": "PBE+D3", "program": "our DFT code", "caution": "Some of these results are doubtful; see the notes after them.", "values": {"formation energy": -0.425}, "volume_above_measured_percent": 3.5, "vCPU_hours": 0.15, "longest_run": "Our DFT code, PBE+D3 relaxation (12 atoms, 60 k-points, 11 steps): 13 s on 16 vCPUs (AMD EPYC)", "notes_on_the_results": {"notes": ["D3's coefficients change steeply with this crystal's size, which may have given it a false cell, energy, modulus or magnetic order."]}}, {"method": "rev-vdW-DF2", "program": "VASP 6.6.1", "values": {"formation energy": -0.433}, "volume_above_measured_percent": 1.5}, {"method": "revPBE+D3", "program": "our DFT code", "caution": "Some of these results are doubtful; see the notes after them.", "values": {"formation energy": -0.469}, "volume_above_measured_percent": 6.4, "vCPU_hours": 0.29, "longest_run": "Our DFT code, revPBE+D3 relaxation (12 atoms, 60 k-points, 13 steps): 36 s on 16 vCPUs (Intel Xeon)", "notes_on_the_results": {"notes": ["D3's coefficients change steeply with this crystal's size, which may have given it a false cell, energy, modulus or magnetic order."]}}, {"method": "rVV10", "program": "VASP 6.6.1", "values": {"formation energy": -0.438}, "volume_above_measured_percent": 3.7}, {"method": "vdW-DF-cx", "program": "VASP 6.6.1", "values": {"formation energy": -0.411}, "volume_above_measured_percent": -1.7}, {"method": "vdW-DF2", "program": "VASP 6.6.1", "values": {"formation energy": -0.504}, "volume_above_measured_percent": 15.5}, {"method": "vdW-DF3-opt2", "program": "VASP 6.6.1", "values": {"formation energy": -0.428}, "volume_above_measured_percent": 0.3}], "meta-GGAs": [{"method": "LAK", "program": "VASP 6.6.1", "values": {"formation energy": -0.582}, "volume_above_measured_percent": 10.4}, {"method": "MS2", "program": "VASP 6.6.1", "values": {"formation energy": -0.409}, "volume_above_measured_percent": 2.1}, {"method": "OFR2", "program": "VASP 6.6.1", "notes": ["In our tests this functional took one or more elements, which it isn't run on, to energies that seem too low by over 0.1 eV per atom. A compound could do the same."], "values": {"formation energy": -0.445}, "volume_above_measured_percent": -0.2}, {"method": "r²SCAN", "program": "our DFT code", "values": {"formation energy": -0.502, "cohesive energy": 3.22}, "volume_above_measured_percent": 4.2, "vCPU_hours": 0.23, "longest_run": "Our DFT code, r²SCAN relaxation (12 atoms, 36 k-points, 11 steps): 21 s on 16 vCPUs (Intel Xeon)"}, {"method": "r²SCAN", "program": "VASP 6.6.1", "values": {"formation energy": -0.504, "cohesive energy": 3.2}, "volume_above_measured_percent": 4.0}, {"method": "r²SCAN", "program": "ABINIT 10.8.3", "values": {"formation energy": -0.51}, "volume_above_measured_percent": 4.1}, {"method": "r²SCAN+D3", "program": "our DFT code", "values": {"formation energy": -0.507}, "volume_above_measured_percent": 0.6, "vCPU_hours": 0.16, "longest_run": "Our DFT code, r²SCAN+D3 relaxation (12 atoms, 36 k-points, 11 steps): 14 s on 16 vCPUs (Intel Xeon)"}, {"method": "r²SCAN+D4", "program": "our DFT code", "values": {"formation energy": -0.518}, "volume_above_measured_percent": 2.6, "vCPU_hours": 0.17, "longest_run": "Our DFT code, r²SCAN+D4 relaxation (12 atoms, 36 k-points, 11 steps): 15 s on 16 vCPUs (Intel Xeon)"}, {"method": "r²SCAN+rVV10", "program": "our DFT code", "values": {"formation energy": -0.501, "cohesive energy": 3.4}, "volume_above_measured_percent": -0.1, "vCPU_hours": 0.19, "longest_run": "Our DFT code, r²SCAN+rVV10 relaxation (12 atoms, 120 k-points, 2 steps): 14 s on 16 vCPUs (Intel Xeon)"}, {"method": "SCAN", "program": "VASP 6.6.1", "values": {"formation energy": -0.455}, "volume_above_measured_percent": 2.9}, {"method": "r²SCAN+rVV10, corrected for spin–orbit coupling", "program": "our DFT code", "structure_from": "r²SCAN+rVV10", "spin_orbit_shift_from": {"formation energy": "r²SCAN+rVV10+SOC in our DFT code"}, "values": {"formation energy": -0.449}, "vCPU_hours": 0.089, "longest_run": "Our DFT code, r²SCAN+rVV10+SOC single point with band energies (12 atoms, 25 k-points, with a search for the band edges over many further k-points): 12 s on 16 vCPUs (Intel Xeon)"}, {"method": "r²SCAN, corrected for spin–orbit coupling", "program": "our DFT code", "structure_from": "r²SCAN", "spin_orbit_shift_from": {"formation energy": "r²SCAN+SOC in our DFT code"}, "values": {"formation energy": -0.45}, "vCPU_hours": 0.21, "longest_run": "Our DFT code, r²SCAN+SOC single point with band energies (12 atoms, 25 k-points, with a search for the band edges over many further k-points): 38 s on 16 vCPUs (Intel Xeon)"}], "hybrid functionals": [{"method": "B3LYP", "program": "our DFT code", "values": {"formation energy": -0.49}, "volume_above_measured_percent": 19.5, "vCPU_hours": 1.5, "longest_run": "Our DFT code, B3LYP relaxation (12 atoms, 25 k-points, 13 steps): 2.2 min on 16 vCPUs (AMD EPYC)"}, {"method": "HSE06", "program": "our DFT code", "values": {"formation energy": -0.442}, "volume_above_measured_percent": 7.6, "vCPU_hours": 1.1, "longest_run": "Our DFT code, HSE06 relaxation (12 atoms, 25 k-points, 11 steps): 87 s on 16 vCPUs (Intel Xeon)"}, {"method": "HSE06", "program": "VASP 6.6.1", "values": {"formation energy": -0.439}, "volume_above_measured_percent": 8.7}, {"method": "HSE06+D3", "program": "our DFT code", "values": {"formation energy": -0.459}, "volume_above_measured_percent": -3.5, "vCPU_hours": 0.63, "longest_run": "Our DFT code, HSE06+D3 relaxation (12 atoms, 25 k-points, 9 steps): 49 s on 16 vCPUs (AMD EPYC)"}, {"method": "HSEsol", "program": "our DFT code", "values": {"formation energy": -0.422}, "volume_above_measured_percent": -0.5, "vCPU_hours": 7.4, "longest_run": "Our DFT code, HSEsol relaxation (12 atoms, 25 k-points, 13 steps): 23 min on 16 vCPUs (Intel Xeon)"}, {"method": "PBE0", "program": "our DFT code", "values": {"formation energy": -0.457}, "volume_above_measured_percent": 7.1, "vCPU_hours": 1.3, "longest_run": "Our DFT code, PBE0 relaxation (12 atoms, 25 k-points, 10 steps): 2.1 min on 16 vCPUs (Intel Xeon)"}, {"method": "r²SCAN0", "program": "our DFT code", "values": {"formation energy": -0.525}, "volume_above_measured_percent": 4.2, "vCPU_hours": 1.8, "longest_run": "Our DFT code, r²SCAN0 relaxation (12 atoms, 25 k-points, 13 steps): 5.0 min on 16 vCPUs (Intel Xeon)"}, {"method": "r²SCANh", "program": "our DFT code", "values": {"formation energy": -0.512}, "volume_above_measured_percent": 4.2, "vCPU_hours": 0.92, "longest_run": "Our DFT code, r²SCANh single point with band energies (12 atoms, 64 k-points, bands at 4 k-points): 82 s on 16 vCPUs (Intel Xeon)"}, {"method": "HSE06, corrected for spin–orbit coupling", "program": "our DFT code", "structure_from": "HSE06", "spin_orbit_shift_from": {"formation energy": "r²SCAN+SOC in our DFT code"}, "values": {"formation energy": -0.39}, "vCPU_hours": 0.56, "longest_run": "Our DFT code, HSE06+SOC single point with band energies (12 atoms, 15 k-points, bands at 1 k-point): 94 s on 16 vCPUs (AMD EPYC)"}]}, "without_a_value": [{"methods": ["AM05 in VASP"], "why": "It ran, and gave no value of this that we count. Its report says: Elemental S couldn't be calculated in AM05, so there is no formation energy."}, {"methods": ["revTPSS in VASP"], "why": "Our set-up doesn't run it."}, {"methods": ["r²SCAN-L in VASP"], "why": "Our set-up doesn't run it."}], "notes_on_the_results": {"notes_on_several_methods": [{"methods": ["BLYP", "PBE", "PBEsol in our DFT code", "revPBE", "RPBE", "BEEF-vdW", "MS2", "r²SCAN in our DFT code", "r²SCAN, corrected for spin–orbit coupling", "r²SCANh"], "note": "Its relaxed structure has space group Cmcm."}, {"methods": ["B3LYP", "HSE06 in our DFT code", "PBE0", "HSE06, corrected for spin–orbit coupling"], "note": "Its relaxed structure has space group Cmcm, to within 0.1 Å."}]}}